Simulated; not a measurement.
{"formula": "Hf4TaZn3", "space_group": "P4/mmm", "property": "relaxed structure and formation energy", "method": {"name": "r²SCAN", "program": "dft", "known_error": "On alloys and other crystals with few anions or none in our tests, it missed measured formation enthalpies by 0.05 eV per atom and volumes by 1.5% on average. Its competing phases and elements may have used any of our builds. Put on one zero, their energies agreed within 0.13 meV per atom in nine of ten, but about one magnetic run in fifty ended in another state."}, "notes": ["A learned potential took the relaxation's first steps, and DFT finished it. No distortion of lower symmetry was looked for, except any that an order of spins or orbitals brings, so the crystal may be unstable against one.", "The values with spin–orbit coupling rest on a further run, with no atom moved and the spins started along c. All the others leave it out.", "The hull is built from a list of measured and predicted phases of these elements, in the same method. Most of those were relaxed by a learned potential and then loosely by DFT, which in a few left the potential's cell as it was.", "In our tests the cohesive energies of 22 transition metals missed by 0.4 eV per atom on average, and a compound carries its elements' errors in proportion.", "The states at the Fermi level are averaged over about 0.1 eV.", "A label such as Hf1 counts that element's sites, in the structure's order.", "The formation energy is relative to hcp Hf, bcc Ta and hcp Zn.", "Our list of phases has no other structure of this formula, so none was compared."], "caution": "Some of these results are doubtful; see the notes after them.", "structure": {"cell": {"a": 3.278, "c": 13.692}, "sites": [["Hf", "2g", 0, 0, 0.134], ["Hf", "2g", 0, 0, 0.3789], ["Ta", "1c", 0.5, 0.5, 0], ["Zn", "1d", 0.5, 0.5, 0.5], ["Zn", "2h", 0.5, 0.5, 0.2583]], "relaxed_in": "r²SCAN", "before_relaxation": {"source": "a calculated one from the Alexandria database", "space_group": "P4/mmm", "cell": {"a": 3.32, "c": 13.566}, "sites": [["Hf", "2g", 0, 0, 0.1307], ["Hf", "2g", 0, 0, 0.3778], ["Ta", "1c", 0.5, 0.5, 0], ["Zn", "1d", 0.5, 0.5, 0.5], ["Zn", "2h", 0.5, 0.5, 0.2568]]}}, "values": {"formation_energy_eV_per_atom": -0.153, "energy_above_hull_meV_per_atom": 47, "cohesive_energy_eV_per_atom": 4.88, "band_gap_eV": 0.0, "states_at_fermi_level_per_eV_per_atom": 0.64, "unenhanced_sommerfeld_coefficient_mJ_per_K2_per_mol_of_atoms": 1.51, "density_g_per_cm3": 12.31, "volume_Å3_per_atom": 18.39, "magnetic_order": "antiferromagnetic", "kind_of_order_is_decided_in_this_method": true, "net_moment_μB_per_formula_unit": 0.0, "formation_energy_with_spin_orbit_eV_per_atom": -0.155, "band_gap_with_spin_orbit_eV": 0.0, "states_at_fermi_level_with_spin_orbit_per_eV_per_atom": 0.63, "dimensions_of_bonding": 3, "is_polar": false, "nearest_neighbours_Å": {"Hf–Zn": 2.85, "Hf–Ta": 2.96}, "neighbours": {"Hf1": "4 Zn at 2.88 Å, 4 Ta at 2.96 Å and 6 Hf (4 at 3.28, 1 at 3.35 and 1 at 3.67 Å)", "Hf2": "8 Zn at 2.85 Å and 6 Hf (4 at 3.28, 1 at 3.32 and 1 at 3.35 Å)", "Ta": "8 Hf at 2.96 Å and 4 Ta at 3.28 Å", "Zn1": "8 Hf at 2.85 Å and 6 Zn (4 at 3.28 and 2 at 3.31 Å)", "Zn2": "8 Hf (4 at 2.85 and 4 at 2.88 Å) and 5 Zn (4 at 3.28 and 1 at 3.31 Å)"}, "shortest_distances_of_other_pairs_Å": {"Ta–Zn": 3.54}, "lowest_mixture_of_other_formulas": [{"formula": "Hf2Zn", "space_group": "I4/mmm", "share_of_atoms": 0.469, "formation_energy_eV_per_atom": -0.202, "structure_is_from": "the Materials Project"}, {"formula": "Hf6Zn7", "space_group": "R-3m", "share_of_atoms": 0.406, "formation_energy_eV_per_atom": -0.256, "structure_is_from": "OQMD"}, {"formula": "Ta", "space_group": "P-42_1m", "share_of_atoms": 0.125, "formation_energy_eV_per_atom": -0.01, "lies_below_the_elements_reference": true, "structure_is_from": "the Materials Project"}], "energy_above_that_mixture_meV_per_atom": 47}, "notes_on_the_results": {"notes": ["Only some starts reach its moments, and DFT often gives such a metal moments that the real one lacks, so this one's may not be real."]}, "run_times": {"relaxation_and_ground_state": ["The learned potential PET-MAD, first guess at the structure, which DFT may not use (8 atoms): 12 s on 4 vCPUs (Intel Xeon).", "r²SCAN single point, 10 runs: from 10 s (8 atoms, 256 k-points, light settings) to 37 s (16 atoms, 128 k-points, spin-polarised, light settings) on 4 vCPUs, summing to 3.4 min.", "r²SCAN single point, 3 runs (16 atoms, spin-polarised): from 17 s (128 k-points, light settings) to 31 s (324 k-points) on 16 vCPUs (AMD EPYC), summing to 72 s.", "r²SCAN relaxation (8 atoms, 256 k-points, 5 steps): 19 s on 4 vCPUs (AMD EPYC).", "r²SCAN single point with band energies (16 atoms, 324 k-points, bands at 102 k-points, spin-polarised): 33 s on 16 vCPUs (AMD EPYC).", "r²SCAN single point with density of states (16 atoms, 147 k-points, 1,176-point k-mesh for the density of states, spin-polarised): 43 s on 16 vCPUs (AMD EPYC).", "r²SCAN+SOC single point with density of states (16 atoms, 147 k-points, 1,176-point k-mesh for the density of states): 2.5 min on 16 vCPUs (AMD EPYC).", "Together these used 95 vCPU-minutes."]}}